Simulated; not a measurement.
{"formula": "CuZnCr4Se8", "space_group": "F-43m", "property": "phonon spectrum", "method": {"name": "harmonic phonons by finite displacements in r²SCAN", "program": "The DFT code for the forces and phonopy 4.13 for the interpolation, with our own scripts for the force constants and sums", "known_error": "In our tests on crystals that r²SCAN makes magnetic metals, the highest optical frequency at Γ, without any longitudinal shift, was typically 4% from the measured one and at worst 19% (12 crystals), but it gave a stable ferromagnet (hcp Co) a large imaginary mode in two programs."}, "notes": ["The force constants are from frozen waves at 3 distinct wavevectors, on a superlattice that is at least 14 Å across.", "The electrons are smeared by 0.15 eV, which weakens any anomaly that comes from the Fermi surface.", "The sums over the modes are given whether or not the crystal survives to each temperature, and leave out anharmonicity, thermal expansion, the electrons' part and the spins' part.", "The k-points can move a metal's low modes far: in our tests a denser mesh raised one by half in one metal, and made a large imaginary one real in another.", "An instability that the Fermi surface causes between the calculated wavevectors could be missed, as could a weak one to a uniform strain.", "The Debye temperature is that of a Debye spectrum with the same mean frequency, and can lie far from the usual one, which rests on the sound waves.", "The dispersion's lines are in the reciprocal axes of the conventional cell, and run from Γ up to the wave that doubles the primitive cell. A point with * is interpolated, which is least sure for the lowest branches, and can make a real mode imaginary.", "The remaining notes are on the crystal's structure and ground state.", "Without a U, r²SCAN can turn an insulating sulfide or selenide with moments into a metal, as r²SCAN did GaV₄S₈ in our tests, though most such metals had no gap in HSE06 either.", "r²SCAN can give a metal moments that are too large, or that the real one lacks, and can choose the wrong order."], "structure": {"cell": {"a": 10.459}, "sites": [["Cu", "4a", 0, 0, 0], ["Zn", "4c", 0.25, 0.25, 0.25], ["Cr", "16e", 0.6265, 0.6265, 0.6265], ["Se", "16e", 0.3843, 0.3843, 0.3843], ["Se", "16e", 0.8677, 0.8677, 0.8677]], "relaxed_in": "r²SCAN", "starting_structure": "a calculated one from the Materials Project"}, "values": {"has_imaginary_modes": false, "highest_frequency_cm-1": 285, "optical_frequencies_at_gamma_cm-1": [96, 96, 96, 98, 98, 98, 108, 108, 108, 143, 143, 143, 144, 144, 147, 147, 175, 175, 175, 189, 189, 189, 202, 220, 220, 220, 225, 225, 228, 231, 231, 231, 251, 251, 251, 278, 278, 278, 285], "frequencies_at_zone_boundary_cm-1": {"L": [53, 53, 72, 72, 89, 94, 94, 105, 111, 118, 124, 126, 126, 135, 135, 148, 148, 150, 150, 151, 169, 169, 176, 192, 192, 202, 211, 211, 211, 227, 229, 229, 235, 242, 242, 245, 245, 263, 263, 268, 270, 279], "X": [62, 62, 73, 73, 100, 101, 101, 101, 119, 120, 120, 120, 126, 126, 142, 142, 148, 148, 148, 149, 169, 169, 184, 187, 189, 189, 210, 210, 214, 228, 230, 236, 239, 239, 252, 253, 255, 255, 259, 259, 265, 273]}, "dispersion_cm-1": {"(ζ, 0, 0)": {"ζ = 0": [0, 0, 0, 96, 96, 96, 98, 98, 98, 108, 108, 108, 143, 143, 143, 144, 144, 147, 147, 175, 175, 175, 189, 189, 189, 202, 220, 220, 220, 225, 225, 228, 231, 231, 231, 251, 251, 251, 278, 278, 278, 285], "ζ = 1/2*": [37, 37, 69, 88, 88, 97, 97, 99, 103, 105, 114, 114, 134, 146, 146, 147, 147, 148, 148, 165, 169, 169, 182, 190, 190, 199, 214, 214, 215, 226, 231, 231, 233, 235, 235, 251, 251, 256, 271, 271, 274, 279], "ζ = 1": [62, 62, 73, 73, 100, 101, 101, 101, 119, 120, 120, 120, 126, 126, 142, 142, 148, 148, 148, 149, 169, 169, 184, 187, 189, 189, 210, 210, 214, 228, 230, 236, 239, 239, 252, 253, 255, 255, 259, 259, 265, 273]}, "(ζ, ζ, 0)": {"ζ = 0": [0, 0, 0, 96, 96, 96, 98, 98, 98, 108, 108, 108, 143, 143, 143, 144, 144, 147, 147, 175, 175, 175, 189, 189, 189, 202, 220, 220, 220, 225, 225, 228, 231, 231, 231, 251, 251, 251, 278, 278, 278, 285], "ζ = 1/2*": [50, 54, 75, 85, 91, 95, 97, 100, 104, 104, 111, 130, 131, 145, 145, 146, 146, 149, 151, 155, 159, 170, 181, 188, 191, 200, 210, 211, 215, 228, 229, 230, 234, 240, 242, 245, 251, 262, 262, 268, 273, 276], "ζ = 1": [62, 62, 73, 73, 100, 101, 101, 101, 119, 120, 120, 120, 126, 126, 142, 142, 148, 148, 148, 149, 169, 169, 184, 187, 189, 189, 210, 210, 214, 228, 230, 236, 239, 239, 252, 253, 255, 255, 259, 259, 265, 273]}, "(ζ, ζ, ζ)": {"ζ = 0": [0, 0, 0, 96, 96, 96, 98, 98, 98, 108, 108, 108, 143, 143, 143, 144, 144, 147, 147, 175, 175, 175, 189, 189, 189, 202, 220, 220, 220, 225, 225, 228, 231, 231, 231, 251, 251, 251, 278, 278, 278, 285], "ζ = 1/4*": [30, 30, 63, 88, 88, 93, 96, 96, 101, 110, 113, 113, 141, 141, 147, 147, 148, 149, 149, 161, 172, 172, 183, 190, 190, 202, 214, 215, 215, 227, 227, 229, 232, 236, 236, 248, 248, 258, 271, 271, 278, 281], "ζ = 1/2": [53, 53, 72, 72, 89, 94, 94, 105, 111, 118, 124, 126, 126, 135, 135, 148, 148, 150, 150, 151, 169, 169, 176, 192, 192, 202, 211, 211, 211, 227, 229, 229, 235, 242, 242, 245, 245, 263, 263, 268, 270, 279]}}, "density_of_states": {"bin_width_cm-1": 20, "percent_of_modes": [0, 1, 3, 5, 9, 9, 7, 14, 5, 8, 8, 12, 9, 10, 0]}, "mean_frequency_cm-1": 172, "mean_frequency_by_element_cm-1": {"Cu": 135, "Zn": 147, "Cr": 214, "Se": 159}, "debye_temperature_of_the_mean_frequency_K": 330, "widest_gap_cm-1": 0, "zero_point_energy_meV_per_atom": 32.0, "vibrational_free_energy_meV_per_atom": {"50 K": 32, "100 K": 28, "200 K": 10, "298 K": -19, "600 K": -150, "1000 K": -383}, "vibrational_entropy_J_per_K_mol_atoms": {"50 K": 2.9, "100 K": 10.4, "200 K": 23.5, "298 K": 32.6, "600 K": 49.4, "1000 K": 62.0}, "isochoric_heat_capacity_J_per_K_mol_atoms": {"50 K": 6.5, "100 K": 15.3, "200 K": 21.7, "298 K": 23.4, "600 K": 24.5, "1000 K": 24.8}, "isochoric_specific_heat_at_298_K_J_per_g_K": 0.338, "mean_on_site_force_constant_N_per_m": {"Cu": 77, "Zn": 96, "Cr": 154, "Se": 133}, "rms_displacement_along_one_axis_at_298_K_Å": {"Cu": 0.102, "Zn": 0.099, "Cr": 0.086, "Se": 0.086}, "rms_displacement_along_one_axis_at_0_K_Å": {"Cu": 0.048, "Zn": 0.046, "Cr": 0.043, "Se": 0.04}}, "ground_state": {"method": "r²SCAN", "program": "dft", "energy_above_hull_meV_per_atom": 5, "magnetic_order": "ferromagnetic"}, "notes_on_the_results": {"notes": ["The zone's boundary is listed only where a wave doubles the cell. The softest mode there has 69% of its kinetic energy on Se and 23% on Cr, and moves the atoms mostly across the wavevector.", "The spectrum has no gap wider than 6 cm⁻¹.", "The forces are those of its calculated ferromagnetic order at 0 K.", "The remaining notes are on the crystal's structure and ground state.", "The ground state's Fermi level lies about 0.3 eV below a gap of about 0.6 eV, with 1 hole between them for every 14 atoms."]}, "run_times": {"this_property": ["r²SCAN single point (14 atoms, 128 k-points, spin-polarised): 35 s on 4 vCPUs (AMD EPYC).", "r²SCAN single point, 24 runs (spin-polarised): from 37 s (14 atoms, 128 k-points) to 1.8 min (28 atoms, 64 k-points) on 16 vCPUs (AMD EPYC), summing to 31 min.", "phonopy, phonon spectrum and thermal properties from given force constants (14 atoms): 2 s on 4 vCPUs (Intel Xeon).", "phonopy, phonon density of states from given force constants (14 atoms): 2 s on 4 vCPUs (Intel Xeon).", "phonopy, phonon dispersion from given force constants (14 atoms): 1 s on 4 vCPUs (Intel Xeon).", "Together these used 8.3 vCPU-hours."]}}